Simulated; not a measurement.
{"formula": "MgZrZnGa", "space_group": "Pmmm", "property": "electric field gradients and quadrupole couplings", "method": {"name": "r²SCAN", "program": "dft", "known_error": "In our tests on 74 crystals, 83 quadrupole couplings of various elements lay typically 10% from the measured ones, and within 25% four times in five, though small ones can be far off."}, "notes": ["The gradients are for atoms at rest. Vzz is the tensor's principal value of largest size. A coupling is the size of eQVzz/h, for the isotope's tabulated quadrupole moment Q (Stone, IAEA, INDC(NDS)-0833, 2021)."], "caution": "Some of these results are doubtful; see the notes after them.", "values": {"sites": {"Mg": {"Vzz_1e21_V_per_m2": 1.54, "asymmetry": 0.25, "isotope": "25Mg", "quadrupole_coupling_size_MHz": 7.43, "highest_NQR_line_MHz": 2.2}, "Zr": {"Vzz_1e21_V_per_m2": -3.13, "asymmetry": 0.49, "isotope": "91Zr", "quadrupole_coupling_size_MHz": 13.3, "highest_NQR_line_MHz": 3.83}, "Zn": {"Vzz_1e21_V_per_m2": 5.24, "asymmetry": 0.63, "isotope": "67Zn", "quadrupole_coupling_size_MHz": 15.5, "highest_NQR_line_MHz": 4.35}, "Ga": {"Vzz_1e21_V_per_m2": 9.25, "asymmetry": 0.41, "Vzz_axis": "along c", "isotope": "69Ga", "quadrupole_coupling_size_MHz": 38.3, "highest_NQR_line_MHz": 19.7}}}, "structure": {"cell": {"a": 3.939, "b": 4.164, "c": 4.326}, "sites": [["Mg", "1a", 0, 0, 0], ["Zr", "1g", 0, 0.5, 0.5], ["Zn", "1f", 0.5, 0.5, 0], ["Ga", "1d", 0.5, 0, 0.5]], "relaxed_in": "r²SCAN", "starting_structure": "a calculated one from the Alexandria database"}, "ground_state": {"method": "r²SCAN", "program": "dft", "energy_above_hull_meV_per_atom": 24, "magnetic_order": "none"}, "notes_on_the_results": {"notes": ["By Löwdin's projections, Ga's p orbital along the axis of Vzz holds 0.95 electrons, and the two across it 1.03 each on average. These counts move charge from anions to cations, so they compare only between sites with like neighbours, and to about 0.03 electron. In our tests an imbalance of under 0.2 electron followed the gradient poorly.", "At Mg, Zr and Zn, a coarser mesh of k-points may change the gradient by up to a quarter, or by 0.04 × 10²¹ V/m² where it is small."]}, "run_times": {"this_property": ["r²SCAN single point with electric field gradients, 2 runs (4 atoms): 9 s (5,460 k-points) and 24 s (13,680 k-points) on 16 vCPUs (AMD EPYC).", "r²SCAN single point (4 atoms, 2,904 k-points): 27 s on 4 vCPUs (AMD EPYC).", "Together these used 11 vCPU-minutes."]}}